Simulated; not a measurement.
{"formula": "MgGa5", "space_group": "P-62m", "property": "Bader charges", "method": {"name": "r²SCAN, with Bader's analysis of the density", "program": "our DFT code", "known_error": "In our tests on over 100 crystals, our DFT code's and VASP's mean charges of an element differed by 0.01 e in the median, and by about 0.3 e at most, in perchlorates, where our DFT code's match a calculation with all the electrons."}, "notes": ["Sites are numbered by element in the order of the structure's list, and are given only where an element's atoms differ by 0.05 e or more.", "A Bader charge is not an oxidation state: in a salt it's usually smaller, and in an alloy it also counts how the atoms share the space.", "Our own script averages the atoms' charges, and gives any maximum of the density on a bond between two like atoms of a non-metal or metalloid to those atoms.", "Electrons between the atoms, as in an electride, count as an atom's unless the density has a maximum there."], "caution": "The crystal's structure or ground state is in some doubt; see the notes after the results.", "structure": {"cell": {"a": 5.108, "c": 4.829}, "sites": [["Mg", "1a", 0, 0, 0], ["Ga", "2c", "1/3", "2/3", 0], ["Ga", "3g", 0.3391, 0, 0.5]], "relaxed_in": "r²SCAN", "starting_structure": "a calculated one from the Materials Project"}, "values": {"mean_charges_e": {"Mg": 1.54, "Ga": -0.31}, "charges_of_unlike_sites_e": {"Ga1": -0.39, "Ga2": -0.25}, "mean_basin_volumes_Å3": {"Mg": 6.6, "Ga": 20.5}}, "ground_state": {"method": "r²SCAN", "program": "our DFT code", "energy_above_hull_meV_per_atom": 148, "magnetic_order": "none"}, "notes_on_the_results": {"notes": ["The remaining notes are on the crystal's structure and ground state.", "Another structure of this formula, one from the Materials Project in space group C2/m, lies 41 meV per atom below the crystal."]}, "run_times": {"this_property": ["Our DFT code, r²SCAN single point with Bader charges (6 atoms, 1,100 k-points): 36 s on 4 vCPUs (Intel Xeon)."]}}